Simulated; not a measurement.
{"formula": "MgCuGa", "space_group": "P-62m", "property": "Bader charges", "method": {"name": "r²SCAN, with Bader's analysis of the density", "program": "our DFT code", "known_error": "In our tests on over 100 crystals, our DFT code's and VASP's mean charges of an element differed by 0.01 e in the median, and by about 0.3 e at most, in perchlorates, where our DFT code's match a calculation with all the electrons."}, "notes": ["Sites are numbered by element in the order of the structure's list, and are given only where an element's atoms differ by 0.05 e or more.", "A Bader charge is not an oxidation state: in a salt it's usually smaller, and in an alloy it also counts how the atoms share the space.", "Our own script averages the atoms' charges, and gives any maximum of the density on a bond between two like atoms of a non-metal or metalloid to those atoms.", "Electrons between the atoms, as in an electride, count as an atom's unless the density has a maximum there."], "structure": {"cell": {"a": 7.204, "c": 3.084}, "sites": [["Mg", "3f", 0.378, 0, 0], ["Cu", "1a", 0, 0, 0], ["Cu", "2d", "1/3", "2/3", 0.5], ["Ga", "3g", 0.7123, 0, 0.5]], "relaxed_in": "r²SCAN", "starting_structure": "a calculated one from the Open Quantum Materials Database"}, "values": {"mean_charges_e": {"Mg": 1.59, "Cu": -0.98, "Ga": -0.61}, "charges_of_unlike_sites_e": {"Cu1": -0.7, "Cu2": -1.12}, "mean_basin_volumes_Å3": {"Mg": 5.8, "Cu": 19.6, "Ga": 20.7}}, "ground_state": {"method": "r²SCAN", "program": "our DFT code", "energy_above_hull_meV_per_atom": 60, "magnetic_order": "none"}, "notes_on_the_results": {"notes": ["The remaining notes are on the crystal's structure and ground state.", "The crystal lies 60 meV per atom above another structure of this formula, one from our own calculations in space group Cmcm."]}, "run_times": {"this_property": ["Our DFT code, r²SCAN single point with Bader charges (9 atoms, 784 k-points): 62 s on 4 vCPUs (Intel Xeon)."]}}